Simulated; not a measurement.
{"formula": "La2MnAgAs2O2", "space_group": "P-4m2", "property": "vacancy", "of": {"defect": "Ag vacancy", "charge": 0}, "method": {"name": "r²SCAN supercell, relaxed in a fixed cell", "program": "dft", "known_error": "In 25 pure metals the vacancy's energy was 0.3 eV from the measured one on average and up to 1.1 eV off; no alloy or metallic compound was checked, and of magnetic compounds only two oxides, whose O vacancies were 0.3 and 0.9 eV too high."}, "notes": ["It is in a ferromagnetic supercell of 48 atoms that repeats every 9.3 Å.", "The remaining notes are on the crystal's structure and ground state.", "r²SCAN can give a metal moments that are too large, or that the real one lacks, and can choose the wrong order."], "caution": "Some of these results are doubtful; see the notes after them.", "structure": {"cell": {"a": 4.142, "c": 9.135}, "sites": [["La", "2g", 0, 0.5, 0.3696], ["Mn", "1a", 0, 0, 0], ["Ag", "1b", 0.5, 0.5, 0], ["As", "2g", 0, 0.5, 0.8268], ["O", "1c", 0.5, 0.5, 0.5], ["O", "1d", 0, 0, 0.5]], "relaxed_in": "r²SCAN", "starting_structure": "a calculated one from the Open Quantum Materials Database"}, "values": {"formation_energy_with_its_atom_put_in_its_element_eV": 0.68, "the_same_with_no_atom_moved_eV": 1.07, "element_as": "fcc Ag (space group Fm-3m)", "change_of_net_moment_muB": -1.0}, "ground_state": {"method": "r²SCAN", "program": "dft", "energy_above_hull_meV_per_atom": 36, "magnetic_order": "ferromagnetic"}, "notes_on_the_results": {"notes": ["Relaxing moves the nearest atoms: 4 As by 0.28 Å inwards on average; 4 Mn by 0.04 Å inwards.", "A learned potential (PET-OMat) gave DFT its first guess, and found no other low minimum by pushing the atoms around this vacancy.", "The crystal lies above a mixture that has elemental Ag, so Ag's chemical potential in it may be above the element's, which would raise the energy by as much."]}, "run_times": {"this_property": ["The learned potential PET-OMat, relaxations of a supercell with a vacancy (47 atoms, 1 defect position): 27 s on 16 vCPUs (AMD EPYC).", "r²SCAN relaxation in a fixed cell, 2 runs (18 k-points, spin-polarised): 92 s (47 atoms, 5 steps) and 1.9 min (48 atoms, 4 steps) on 16 vCPUs (AMD EPYC).", "r²SCAN single point, 3 runs (spin-polarised): from 68 s (8 atoms, 1,008 k-points) to 9.3 min (47 atoms, 168 k-points) on 16 vCPUs (AMD EPYC), summing to 12 min.", "r²SCAN single point (8 atoms, 108 k-points, spin-polarised): 36 s on 4 vCPUs (Intel Xeon).", "Together these used 4.2 vCPU-hours.", "Its runs, timed or not, include those on the perfect crystal, but not any shared ones behind its element's energy."]}}